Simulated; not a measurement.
{"formula": "Sr2Pd4In3Sn", "space_group": "P-4m2", "property": "Mössbauer parameters", "of": {"nucleus": "119Sn"}, "method": {"name": "r²SCAN", "program": "dft", "known_error": "In our tests its isomer shifts missed 27 measured ones by 0.12 mm/s on average, and its splittings were typically a quarter off, and too large for tin(II)."}, "notes": ["The parameters are for atoms at rest. Velocities are for the γ ray of 23.87 keV. The splitting has the sign of eQVzz, for the excited level's tabulated quadrupole moment Q of −132 mb (Stone, IAEA, INDC(NDS)-0833, 2021).", "The isomer shift is against CaSnO₃ or SnO₂, from the density at the nucleus by a straight line that is fitted to the measured shifts of 27 sites. How well it ranks similar crystals hasn't been tested.", "Spin–orbit coupling is left out, which can move the gradients at and beside In and Sn. In our tests it moved some heavy elements' by next to nothing, and Bi's in Bi₂Se₃ by over half."], "values": {"sites": {"Sn": {"isomer_shift_mm_per_s": 1.85, "quadrupole_splitting_mm_per_s": 0.46, "Vzz_1e21_V_per_m2": -5.5, "asymmetry": 0, "Vzz_axis": "along c"}}}, "structure": {"cell": {"a": 4.739, "c": 10.443}, "sites": [["Sr", "2g", 0, 0.5, 0.2387], ["Pd", "1a", 0, 0, 0], ["Pd", "1b", 0.5, 0.5, 0], ["Pd", "2g", 0, 0.5, 0.6256], ["In", "1c", 0.5, 0.5, 0.5], ["In", "2g", 0, 0.5, 0.8804], ["Sn", "1d", 0, 0, 0.5]], "relaxed_in": "r²SCAN", "starting_structure": "a calculated one from the Alexandria database"}, "ground_state": {"method": "r²SCAN", "program": "dft", "energy_above_hull_meV_per_atom": 27, "magnetic_order": "none"}, "notes_on_the_results": {"notes": ["By Löwdin's projections, Sn's valence shell holds 1.34 s and 2.71 p electrons, of which the p orbital along the axis of Vzz holds 0.98 electrons, and the two across it 0.86 each on average. These counts move charge from anions to cations, so they compare only between sites with like neighbours, and to about 0.03 electron. In our tests an imbalance of under 0.2 electron followed the gradient poorly. In a few test crystals an s electron was worth about +3.6 mm/s of shift, and a p electron −0.4."]}, "run_times": {"this_property": ["r²SCAN single point with electric field gradients (10 atoms, 1,690 k-points): 30 s on 16 vCPUs (AMD EPYC).", "r²SCAN single point with electric field gradients (10 atoms, 768 k-points): 56 s on 4 vCPUs (AMD EPYC).", "r²SCAN single point (10 atoms, 384 k-points): 44 s on 4 vCPUs (AMD EPYC).", "Together these used 15 vCPU-minutes."]}}